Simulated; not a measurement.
{"formula": "YBi12O20", "space_group": "I23", "property": "electric field gradients and quadrupole couplings", "method": {"name": "r²SCAN", "program": "dft", "known_error": "In our tests on 74 crystals, 83 quadrupole couplings of various elements lay typically 10% from the measured ones, and within 25% four times in five, though small ones can be far off."}, "notes": ["The gradients are for atoms at rest. Vzz is the tensor's principal value of largest size. A coupling is the size of eQVzz/h, for the isotope's tabulated quadrupole moment Q (Stone, IAEA, INDC(NDS)-0833, 2021, and for Bi arXiv:2503.19488). A site's number counts its element's sites in the structure's order. The gradients are calculated with harder PAW data than usual, which can change the gradients at elements other than Bi by about a tenth.", "Spin–orbit coupling is left out, which can move the gradients at and beside Bi. In our tests it moved some heavy elements' by next to nothing, and Bi's in Bi₂Se₃ by over half."], "caution": "Some of these results are doubtful; see the notes after them.", "values": {"sites": {"Y": {"Vzz_1e21_V_per_m2": 0.0}, "Bi": {"Vzz_1e21_V_per_m2": -66.3, "asymmetry": 0.21, "Vzz_axis": "towards a neighbouring O", "isotope": "209Bi", "quadrupole_coupling_size_MHz": 676, "highest_NQR_line_MHz": 112}, "O1": {"Vzz_1e21_V_per_m2": -6.48, "asymmetry": 0.0, "isotope": "17O", "quadrupole_coupling_size_MHz": 4.01, "highest_NQR_line_MHz": 1.2}, "O2": {"Vzz_1e21_V_per_m2": -3.04, "asymmetry": 0.0, "isotope": "17O", "quadrupole_coupling_size_MHz": 1.88, "highest_NQR_line_MHz": 0.565}, "O3": {"Vzz_1e21_V_per_m2": 6.0, "asymmetry": 0.78, "isotope": "17O", "quadrupole_coupling_size_MHz": 3.72, "highest_NQR_line_MHz": 1.02}}}, "structure": {"cell": {"a": 10.21}, "sites": [["Y", "2a", 0, 0, 0], ["Bi", "24f", 0.0043, 0.1742, 0.3176], ["O", "8c", 0.1684, 0.1684, 0.1684], ["O", "8c", 0.3767, 0.3767, 0.3767], ["O", "24f", 0.0146, 0.3652, 0.7462]], "relaxed_in": "r²SCAN", "starting_structure": "a calculated one from the Materials Project"}, "ground_state": {"method": "r²SCAN", "program": "dft", "energy_above_hull_meV_per_atom": 60, "magnetic_order": "none"}, "notes_on_the_results": {"notes": ["By Löwdin's projections, Bi's p orbital along the axis of Vzz holds 0.67 electrons, and the two across it 0.54 each on average. These counts move charge from anions to cations, so they compare only between sites with like neighbours, and to about 0.03 electron. So small an imbalance says little about the gradient.", "At O1, O2 and O3, a coarser mesh of k-points may change the gradient by up to a quarter, or by 0.04 × 10²¹ V/m² where it is small.", "The remaining notes are on the crystal's structure and ground state.", "The ground state's Fermi level lies about 0.1 eV below a gap of about 2.4 eV, with 1 hole between them for every 33 atoms. A functional without exact exchange, or a high symmetry, can spread out a carrier that the real crystal traps."]}, "run_times": {"this_property": ["r²SCAN single point with electric field gradients, 2 runs (33 atoms, 800 eV cutoff): 22 s (5×5×5 k-mesh) and 32 s (6×6×6 k-mesh) on 16 vCPUs (AMD EPYC).", "r²SCAN single point (33 atoms, 6×6×6 k-mesh): 19 s on 16 vCPUs (AMD EPYC).", "Together these used 19 vCPU-minutes."]}}